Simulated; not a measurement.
{"formula": "Ta2CSeS", "space_group": "P3m1", "property": "orbital make-up of the electronic states", "method": {"name": "r²SCAN+rVV10, with Löwdin's projections of the states", "program": "our DFT code", "known_error": "In our tests on 61 crystals, our DFT code and VASP agreed within 0.05 eV on a centre and 1 point on a share nine times in ten, but another choice of orbitals often changes a share by 10 to 60% of itself, and typically moves a centre by 0.1 eV, or by 0.3 for an early metal's d and 0.7 for a metal's p."}, "notes": ["Our DFT code projects the states on free atoms' orbitals, made orthogonal by Löwdin's method, and our own script averages over energy, so counts and shares are approximate.", "A shell's centre is the mean energy of the middle 80% of its filled states, over all its element's atoms, and its marks are the means around their 10% and 90% points. Its count includes its share of the bonds, so a formally empty shell has one too.", "Energies are from the Fermi level, and states are counted down to −17 eV. A shell may have gaps between its marks, so its centre is a mean and needn't be a level. Weight in a distant band can pull a mark far out, and the centre too.", "Densities of states are of both spins, and are converged to about 5%, except beside narrow peaks and in dips. Those at the Fermi level are averaged over about 0.1 eV, so beside a steep edge they take in its tail.", "The rest of the states lies in shells that aren't named, such as most elements' outer s, or in no orbital, as between the atoms. Most metals' empty p shells aren't projected on, so their neighbours' counts and shares take in part of that weight.", "These states are calculated without spin–orbit coupling, which would split Se 4p and Ta 5d."], "values": {"filled_shells": {"Ta 5d": {"electrons_per_atom": 3.8, "centre_eV": null, "lower_mark_eV": null, "upper_mark_eV": -1.2}, "C 2p": {"electrons_per_atom": 3.4, "centre_eV": -5.11, "lower_mark_eV": -7.0, "upper_mark_eV": -2.5}, "Se 4p": {"electrons_per_atom": 4.3, "centre_eV": -3.51, "lower_mark_eV": -5.9, "upper_mark_eV": -1.4}, "S 3p": {"electrons_per_atom": 4.4, "centre_eV": -3.76, "lower_mark_eV": -5.9, "upper_mark_eV": -1.9}}, "states_at_the_fermi_level_per_eV_per_atom": 0.19, "mean_states_per_eV_per_atom_in_ranges_from_the_fermi_level": {"−1.5 to 0 eV": 0.29, "−0.3 to 0 eV": 0.15, "0 to 0.3 eV": 0.27, "0 to 1.5 eV": 0.26}, "shares_at_the_fermi_level_percent": {"Ta 5d": 60, "Se 4p": 18, "S 3p": 11, "C 2p": 7, "the rest": 3}, "states_at_the_fermi_level_per_eV_per_atom_of_its_element": {"Ta 5d": 0.29, "C 2p": 0.065, "Se 4p": 0.17, "S 3p": 0.11}}, "structure": {"cell": {"a": 3.294, "c": 8.833}, "sites": [["Ta", "1a", 0, 0, 0], ["Ta", "1b", "1/3", "2/3", 0.2635], ["C", "1c", "2/3", "1/3", 0.1338], ["Se", "1a", 0, 0, 0.4661], ["S", "1b", "1/3", "2/3", 0.8188]], "relaxed_in": "r²SCAN+rVV10", "starting_structure": "a calculated one from the Open Quantum Materials Database"}, "ground_state": {"method": "r²SCAN+rVV10", "program": "our DFT code", "energy_above_hull_meV_per_atom": 6, "magnetic_order": "none"}, "notes_on_the_results": {"notes": ["Part of Ta 5d lies far down, among the s bands, which pull its lower mark down to −10.5 eV, and can pull its centre too, which comes out at −4.38 eV, so neither is given as a value.", "Within 1.5 eV of the Fermi level the density of states, per eV and atom and averaged over about 0.1 eV, is highest (0.54) at −1.40 eV. It stays above half of that from −1.58 to −0.58 eV, which reaches beyond those 1.5 eV. Within 1.5 eV of the Fermi level it is lowest (0.13) at −0.25 eV."]}, "run_times": {"this_property": ["Our DFT code, r²SCAN+rVV10 single point with density of states (5 atoms, 576 k-points, 4,232-point k-mesh for the density of states): 12 s on 16 vCPUs (AMD EPYC)."]}}